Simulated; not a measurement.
{"series": "Crystals in Fm-3m with 2 Ni, 1 Ti and 1 X in the primitive cell: Hall coefficients", "what_changes": "the element X, and at times its site or the structure's type", "about": "These values are gathered from the members' own records, and the series may have further members that aren't given here. A pair of members is compared in the methods that have both. The methods disagree on it if two put it in opposite orders, each by more than any stated margin, and it's otherwise too close to tell if one is within that margin. Signs are counted likewise. A percentage is null where the mean size is within the margin. Agreement between methods doesn't show that they're right.", "quantities": [{"quantity": "the mean weak-field Hall coefficient at 295 K, for equal mean free paths, in 1e-10 m³/C", "methods_and_checks": ["Plane-wave PAW DFT, on perfect crystals at zero pressure, some of which may really be disordered, or stable only at another pressure or temperature. The main method is r²SCAN. Every method takes the main one's 0 K lattice. The transport is semiclassical, and the scattering isn't calculated: all states are assumed to have equal paths. The mean is a third of the Hall tensor's trace, and is negative for electrons. Our Hall coefficients missed their lab check, which was fixed beforehand for equal paths. In 15 nonmagnetic compounds at room temperature, two of them silicides and none an aluminide, the main method's differed from the measured ones by a median 59%, with one sign wrong, and 5 of 14 elements' signs were wrong too. For equal times the compounds' differed by 57%, with no sign wrong. With the phonons' own scattering they differed by 39%, with no sign wrong, in the 14 that gave a value. Most of the measurements are of films or were read off figures, and three doubtful ones were left out. Other studies of three of our worst misses, which we looked for only afterwards, differ from those used by up to tenfold and lie nearer to ours, so these figures may overstate our errors up to twofold."], "members": [{"member": "Ni2TiGa (Fm-3m)", "note": "In HSE06 the program warned of a possible lower state, with a gap or unpaired spins, though true metals can get that warning too. None was searched for. Its lattice has imaginary harmonic phonons at 295 K in r²SCAN, PBEsol and RPBE, of up to 2.9i meV. Whether the real crystal keeps this structure wasn't calculated. The mean Hall coefficient's sign depends on the scattering: r²SCAN's for equal paths is the opposite of that for equal times, and so may be wrong. In r²SCAN its bands' parts of the mean Hall coefficient for equal paths nearly cancel, so unequal scattering could change even its sign.", "r²SCAN": -0.129, "PBEsol": -0.08, "LAK": -0.143, "HSE06": -0.118, "r²SCAN with spin–orbit coupling": -0.156}, {"member": "Ni2TiIn (Fm-3m)", "note": "In HSE06 the program warned of a possible lower state, with a gap or unpaired spins, though true metals can get that warning too. None was searched for. Its lattice has imaginary harmonic phonons at 295 K in r²SCAN, PBEsol and RPBE, of up to 2i meV. Whether the real crystal keeps this structure wasn't calculated. The mean Hall coefficient's sign depends on the scattering: r²SCAN's for equal paths is the opposite of that for equal times, and so may be wrong. In r²SCAN its bands' parts of the mean Hall coefficient for equal paths nearly cancel, so unequal scattering could change even its sign.", "r²SCAN": -0.021, "PBEsol": 0.048, "LAK": -0.038, "HSE06": 0.025, "r²SCAN with spin–orbit coupling": -0.023}, {"member": "Ni2TiSn (Fm-3m)", "note": "In HSE06 the program warned of a possible lower state, with a gap or unpaired spins, though true metals can get that warning too. None was searched for. Its lattice has imaginary harmonic phonons at 295 K in r²SCAN, PBEsol and RPBE, of up to 6i meV. Whether the real crystal keeps this structure wasn't calculated. In r²SCAN the program warned that its phonons hadn't converged with their meshes.", "r²SCAN": 2.99, "PBEsol": 2.96, "LAK": 3.13, "HSE06": 3.48, "r²SCAN with spin–orbit coupling": 3.01}], "agreement": {"margin": 0.05, "all methods": {"on_each_member's_sign": {"agree": 2, "disagree": 0, "too_close_to_tell": 1}, "on_each_pair's_order": {"agree": 3, "disagree": 0}}, "PBEsol against r²SCAN": {"on_each_member's_sign": {"agree": 2, "disagree": 0, "too_close_to_tell": 1}, "on_each_pair's_order": {"agree": 3, "disagree": 0}, "mean_difference": 0.0293, "mean_absolute_difference_as_percent_of_the_mean_size": 4.7, "mean_absolute_difference_in_changes_between_members_as_percent_of_their_mean_size": 3.2}, "LAK against r²SCAN": {"on_each_member's_sign": {"agree": 2, "disagree": 0, "too_close_to_tell": 1}, "on_each_pair's_order": {"agree": 3, "disagree": 0}, "mean_difference": 0.0363, "mean_absolute_difference_as_percent_of_the_mean_size": 5.4, "mean_absolute_difference_in_changes_between_members_as_percent_of_their_mean_size": 5.0}, "HSE06 against r²SCAN": {"on_each_member's_sign": {"agree": 2, "disagree": 0, "too_close_to_tell": 1}, "on_each_pair's_order": {"agree": 3, "disagree": 0}, "mean_difference": 0.182, "mean_absolute_difference_as_percent_of_the_mean_size": 17.4, "mean_absolute_difference_in_changes_between_members_as_percent_of_their_mean_size": 15.4}, "r²SCAN with spin–orbit coupling against r²SCAN": {"on_each_member's_sign": {"agree": 2, "disagree": 0, "too_close_to_tell": 1}, "on_each_pair's_order": {"agree": 3, "disagree": 0}, "mean_difference": -0.003, "mean_absolute_difference_as_percent_of_the_mean_size": 1.6, "mean_absolute_difference_in_changes_between_members_as_percent_of_their_mean_size": 1.5}}}, {"quantity": "the mean weak-field Hall coefficient at 295 K, for equal relaxation times, in 1e-10 m³/C", "methods_and_checks": ["Plane-wave PAW DFT, on perfect crystals at zero pressure, some of which may really be disordered, or stable only at another pressure or temperature. The main method is r²SCAN. Every method takes the main one's 0 K lattice. The transport is semiclassical, and the scattering isn't calculated: all states are assumed to have equal times. The mean is a third of the Hall tensor's trace, and is negative for electrons. Our Hall coefficients missed their lab check, which was fixed beforehand for equal paths. In 15 nonmagnetic compounds at room temperature, two of them silicides and none an aluminide, the main method's differed from the measured ones by a median 59%, with one sign wrong, and 5 of 14 elements' signs were wrong too. For equal times the compounds' differed by 57%, with no sign wrong. With the phonons' own scattering they differed by 39%, with no sign wrong, in the 14 that gave a value. Most of the measurements are of films or were read off figures, and three doubtful ones were left out. Other studies of three of our worst misses, which we looked for only afterwards, differ from those used by up to tenfold and lie nearer to ours, so these figures may overstate our errors up to twofold."], "members": [{"member": "Ni2TiGa (Fm-3m)", "note": "In HSE06 the program warned of a possible lower state, with a gap or unpaired spins, though true metals can get that warning too. None was searched for. Its lattice has imaginary harmonic phonons at 295 K in r²SCAN, PBEsol and RPBE, of up to 2.9i meV. Whether the real crystal keeps this structure wasn't calculated. The mean Hall coefficient's sign depends on the scattering: r²SCAN's for equal paths is the opposite of that for equal times, and so may be wrong. In r²SCAN its bands' parts of the mean Hall coefficient for equal paths nearly cancel, so unequal scattering could change even its sign.", "r²SCAN": 0.584, "PBEsol": 0.495, "LAK": 0.777, "HSE06": 1.14, "r²SCAN with spin–orbit coupling": 0.568}, {"member": "Ni2TiIn (Fm-3m)", "note": "In HSE06 the program warned of a possible lower state, with a gap or unpaired spins, though true metals can get that warning too. None was searched for. Its lattice has imaginary harmonic phonons at 295 K in r²SCAN, PBEsol and RPBE, of up to 2i meV. Whether the real crystal keeps this structure wasn't calculated. The mean Hall coefficient's sign depends on the scattering: r²SCAN's for equal paths is the opposite of that for equal times, and so may be wrong. In r²SCAN its bands' parts of the mean Hall coefficient for equal paths nearly cancel, so unequal scattering could change even its sign.", "r²SCAN": 0.419, "PBEsol": 0.356, "LAK": 0.547, "HSE06": 1.09, "r²SCAN with spin–orbit coupling": 0.412}, {"member": "Ni2TiSn (Fm-3m)", "note": "In HSE06 the program warned of a possible lower state, with a gap or unpaired spins, though true metals can get that warning too. None was searched for. Its lattice has imaginary harmonic phonons at 295 K in r²SCAN, PBEsol and RPBE, of up to 6i meV. Whether the real crystal keeps this structure wasn't calculated. In r²SCAN the program warned that its phonons hadn't converged with their meshes.", "r²SCAN": 1.81, "PBEsol": 1.75, "LAK": 2.04, "HSE06": 2.44, "r²SCAN with spin–orbit coupling": 1.82}], "agreement": {"margin": 0.05, "all methods": {"on_each_member's_sign": {"agree": 3, "disagree": 0}, "on_each_pair's_order": {"agree": 2, "disagree": 0, "too_close_to_tell": 1}}, "PBEsol against r²SCAN": {"on_each_member's_sign": {"agree": 3, "disagree": 0}, "on_each_pair's_order": {"agree": 3, "disagree": 0}, "mean_difference": -0.0707, "mean_absolute_difference_as_percent_of_the_mean_size": 7.5, "mean_absolute_difference_in_changes_between_members_as_percent_of_their_mean_size": 2.1}, "LAK against r²SCAN": {"on_each_member's_sign": {"agree": 3, "disagree": 0}, "on_each_pair's_order": {"agree": 3, "disagree": 0}, "mean_difference": 0.184, "mean_absolute_difference_as_percent_of_the_mean_size": 19.6, "mean_absolute_difference_in_changes_between_members_as_percent_of_their_mean_size": 7.3}, "HSE06 against r²SCAN": {"on_each_member's_sign": {"agree": 3, "disagree": 0}, "on_each_pair's_order": {"agree": 2, "disagree": 0, "too_close_to_tell": 1}, "mean_difference": 0.619, "mean_absolute_difference_as_percent_of_the_mean_size": 66.0, "mean_absolute_difference_in_changes_between_members_as_percent_of_their_mean_size": 8.3}, "r²SCAN with spin–orbit coupling against r²SCAN": {"on_each_member's_sign": {"agree": 3, "disagree": 0}, "on_each_pair's_order": {"agree": 3, "disagree": 0}, "mean_difference": -0.00433, "mean_absolute_difference_as_percent_of_the_mean_size": 1.2, "mean_absolute_difference_in_changes_between_members_as_percent_of_their_mean_size": 1.9}}}, {"quantity": "the transverse magnetoresistance at 295 K, in 10 T and for a path of 10 nm, in %", "methods_and_checks": ["Plane-wave PAW DFT, on perfect crystals at zero pressure, some of which may really be disordered, or stable only at another pressure or temperature. The main method is r²SCAN. Every method takes the main one's 0 K lattice. The transport is semiclassical, and the scattering isn't calculated: all states are assumed to have equal paths. It's a mean over three axes at right angles, and has no lab check."], "members": [{"member": "Ni2TiGa (Fm-3m)", "note": "In HSE06 the program warned of a possible lower state, with a gap or unpaired spins, though true metals can get that warning too. None was searched for. Its lattice has imaginary harmonic phonons at 295 K in r²SCAN, PBEsol and RPBE, of up to 2.9i meV. Whether the real crystal keeps this structure wasn't calculated.", "r²SCAN": 1.2, "PBEsol": 1.3, "LAK": 1.3, "HSE06": 1.4, "r²SCAN with spin–orbit coupling": 1.2}, {"member": "Ni2TiIn (Fm-3m)", "note": "In HSE06 the program warned of a possible lower state, with a gap or unpaired spins, though true metals can get that warning too. None was searched for. Its lattice has imaginary harmonic phonons at 295 K in r²SCAN, PBEsol and RPBE, of up to 2i meV. Whether the real crystal keeps this structure wasn't calculated.", "r²SCAN": 1.3, "PBEsol": 1.4, "LAK": 1.3, "HSE06": 1.6, "r²SCAN with spin–orbit coupling": 1.3}, {"member": "Ni2TiSn (Fm-3m)", "note": "In HSE06 the program warned of a possible lower state, with a gap or unpaired spins, though true metals can get that warning too. None was searched for. Its lattice has imaginary harmonic phonons at 295 K in r²SCAN, PBEsol and RPBE, of up to 6i meV. Whether the real crystal keeps this structure wasn't calculated. In r²SCAN the program warned that its phonons hadn't converged with their meshes.", "r²SCAN": 0.56, "PBEsol": 0.57, "LAK": 0.57, "HSE06": 0.62, "r²SCAN with spin–orbit coupling": 0.52}], "agreement": {"margin": 0.01, "all methods": {"on_each_member's_sign": {"agree": 3, "disagree": 0}, "on_each_pair's_order": {"agree": 2, "disagree": 0, "too_close_to_tell": 1}}, "PBEsol against r²SCAN": {"on_each_member's_sign": {"agree": 3, "disagree": 0}, "on_each_pair's_order": {"agree": 3, "disagree": 0}, "mean_difference": 0.07, "mean_absolute_difference_as_percent_of_the_mean_size": 6.9, "mean_absolute_difference_in_changes_between_members_as_percent_of_their_mean_size": 12.2}, "LAK against r²SCAN": {"on_each_member's_sign": {"agree": 3, "disagree": 0}, "on_each_pair's_order": {"agree": 2, "disagree": 0, "too_close_to_tell": 1}, "mean_difference": 0.0367, "mean_absolute_difference_as_percent_of_the_mean_size": 3.6, "mean_absolute_difference_in_changes_between_members_as_percent_of_their_mean_size": 13.5}, "HSE06 against r²SCAN": {"on_each_member's_sign": {"agree": 3, "disagree": 0}, "on_each_pair's_order": {"agree": 3, "disagree": 0}, "mean_difference": 0.187, "mean_absolute_difference_as_percent_of_the_mean_size": 18.3, "mean_absolute_difference_in_changes_between_members_as_percent_of_their_mean_size": 32.4}, "r²SCAN with spin–orbit coupling against r²SCAN": {"on_each_member's_sign": {"agree": 3, "disagree": 0}, "on_each_pair's_order": {"agree": 3, "disagree": 0}, "mean_difference": -0.0133, "mean_absolute_difference_as_percent_of_the_mean_size": 1.3, "mean_absolute_difference_in_changes_between_members_as_percent_of_their_mean_size": 5.4}}}]}